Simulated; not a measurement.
{"formula": "AgMg2AlTe4", "space_group": "I-42m", "property": "point defect", "of": {"defect": "V on Mg's site"}, "method": {"name": "HSE06 supercell at one k-point, with the atoms held where r²SCAN+rVV10 left them after a search in PBEsol, and corrected for its size", "program": "VASP 6.6.1, with our DFT code for the band gap and the permittivities, and pydefect 0.10.1 for the correction", "known_error": "Twelve levels of V to Ni in five semiconductors, none an oxide or halide, lay 0.2 eV too near the valence band on average and up to 0.75."}, "notes": ["Charges from +3 to −3 were calculated, in a supercell of 48 atoms whose images lie 11.9 Å apart. There, at one mean-value k-point, away from Γ, VASP relaxed 36 defect structures with PBEsol, and then, with r²SCAN+rVV10, the best at each charge that the defect held. A relaxation stops, often at its first step in the second functional, once it is predicted to gain under 4 meV more in the first or 8 meV in the second, and that gain is counted. One that runs out of steps may have up to 50 meV left. The size correction (after Kumagai and Oba) uses a static permittivity of 8.0 to 8.1 by axis.", "Where V has a partly filled d or f shell, its levels are less sure, since its structures and spins come from semilocal functionals, and a hybrid too can misplace such a shell.", "Only the nearest neighbours are listed, so longer bonds may be left out.", "The remaining notes are on the crystal's structure and ground state.", "r²SCAN+rVV10 puts Cu's and Ag's filled d levels too high, so such a compound's gap is typically 0.6 to 1.1 eV too narrow, and can close.", "With spin–orbit coupling a gap in r²SCAN+rVV10 is usually too narrow, so it needn't be nearer the real one than the gap without."], "caution": "Some of these results are doubtful; see the notes after them.", "structure": {"cell": {"a": 6.402, "c": 12.414}, "sites": [["Ag", "2a", 0, 0, 0], ["Mg", "4d", 0, 0.5, 0.25], ["Al", "2b", 0, 0, 0.5], ["Te", "8i", 0.2378, 0.2378, 0.3794]], "relaxed_in": "r²SCAN+rVV10", "starting_structure": "a calculated one from the Alexandria database"}, "values": {"host_band_gap_eV": 2.68, "stable_charges": [1, 0, -1], "transition_levels": [{"charges": "+1/0", "above_valence_band_eV": 0.7, "below_conduction_band_eV": 1.98}, {"charges": "0/-1", "above_valence_band_eV": 2.56, "below_conduction_band_eV": 0.12}]}, "ground_state": {"method": "r²SCAN+rVV10", "program": "our DFT code", "energy_above_hull_meV_per_atom": 6, "magnetic_order": "none"}, "notes_on_the_results": {"notes": ["VASP then ran HSE06 on five of the defect's structures and on the perfect cell, with the atoms held. Those are the states that were stable in r²SCAN or might become so, with any other spin that lay lowest in PBEsol but that neither of the two could hold, and the hybrid hasn't tested any other charge. The valence-band top is the perfect cell's highest level, moved by r²SCAN's step from its k-point to the true top, and the gap of 2.7 eV is HSE06's by our DFT code. These values leave out spin–orbit coupling, which narrows the ground state's gap by 0.19 eV.", "As the Fermi level rises through the gap, the defect's charge goes from +1 to 0, then −1. (+1/0) lies 0.70 eV above the valence-band top and 1.98 eV below the conduction-band bottom. (0/−1) lies 2.56 eV above the valence-band top and 0.12 eV below the conduction-band bottom.", "Counting from the valence-band top, the study from r²SCAN+rVV10's energies, in the same gap, has (+1/0) at 1.00 eV; (0/−1) at 2.51 eV.", "At a charge of +1, with two unpaired electrons and 88% of the atoms' spin on one V, it has 4 Te at 2.68 Å, where Mg had 4 Te at 2.78 Å. At a charge of 0, with three unpaired electrons and 95% of the atoms' spin on one V, it has 4 Te at 2.75 Å, where Mg had 4 Te at 2.78 Å. At a charge of −1, with four unpaired electrons and 93% of the atoms' spin on one V, it has 4 Te at 2.73 to 2.77 Å, where Mg had 4 Te at 2.78 Å.", "In HSE06 some of the charge is in a band at a charge of +3 and +2, so those are left out.", "HSE06 often makes so wide a gap too narrow, by a few tenths of an eV or, in the widest, by over 2 eV, so levels may lie further from one edge or both than is given, and one just inside the true gap may be missed."]}, "run_times": {"this_property": ["Our DFT code, r²SCAN single point, 2 runs (8 atoms): 10 s (36 k-points) and 26 s (147 k-points) on 4 vCPUs.", "Our DFT code, r²SCAN single point with band energies, 3 runs (8 atoms): from 5 s (75 k-points, bands at 4 k-points) to 17 s (36 k-points, bands at 39 k-points) on 4 vCPUs (Intel Xeon 6975P-C), summing to 30 s.", "Our DFT code, HSE06 single point with band energies (8 atoms, 75 k-points, bands at 3 k-points): 78 s on 16 vCPUs (AMD EPYC).", "Our DFT code, r²SCAN DFPT Γ-point phonons, permittivity and Born charges with their ground state (8 atoms, 75 k-points, 7×7×7 k-mesh for the density and further k-points of its own for the field's response): 43 s on 16 vCPUs (AMD EPYC).", "pydefect, finite-size charge corrections, 44 runs: 2 to 3 s each on 4 vCPUs, summing to 97 s.", "Its runs, timed or not, include those on the perfect crystal, and the semilocal search for the defect's structures."]}}